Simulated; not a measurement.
{"formula": "RbMn2Ti2O7", "space_group": "Imm2", "property": "orbital make-up of the electronic states", "method": {"name": "r²SCAN+U (U = 1.7 eV on Mn and 1.4 eV on Ti), with Löwdin's projections of the states", "program": "our DFT code", "known_error": "In our tests on eleven compounds of Cr to Ni, VASP's U, which acts on other orbitals than our DFT code's, gave the d states 1 to 9 points more of the valence edge, in one made the lowest empty state another band's, and moved the d states' centre up by up to 0.4 eV and the anion's p down by up to 0.6 in the five where those were compared, while another choice of orbitals often changes a share by 10 to 60% of itself."}, "notes": ["Our DFT code projects the states on free atoms' orbitals, made orthogonal by Löwdin's method, and our own script averages over energy, so counts and shares are approximate.", "A shell's centre is the mean energy of the middle 80% of its filled states, over all its element's atoms, and its marks are the means around their 10% and 90% points. Its count includes its share of the bonds, so a formally empty shell has one too.", "What a shell has below the lowest energy that is counted, as in the 2s bands of N, O and F, is left out, so its count can be short.", "Energies are from the Fermi level, and states are counted down to −12 eV, or −17 for Rb 4p. A shell may have gaps between its marks, so its centre is a mean and needn't be a level. Weight in a distant band can pull a mark far out, and the centre too.", "The U lowers the filled states of the shell that it acts on and raises the empty ones, so these figures depend on its size.", "Densities of states are of both spins, and are converged to about 5%, except beside narrow peaks and in dips. Those at the Fermi level are averaged over about 0.1 eV, so beside a steep edge they take in its tail.", "The empty d shell of Rb isn't projected on, though those of Ca, Sr and Ba are. So the other atoms' figures take in part of that weight, and can read up to about a fifth higher than they would beside one of those three.", "The rest of the states lies in shells that aren't named, such as most elements' outer s, or in no orbital, as between the atoms. Most metals' empty p shells aren't projected on, so their neighbours' counts and shares take in part of that weight.", "These states are calculated without spin–orbit coupling, which would split Rb 4p.", "The remaining notes are on the crystal's structure and ground state.", "r²SCAN+U can choose the wrong magnetic order, or give one to a crystal that really has none."], "caution": "The crystal's structure or ground state is in some doubt; see the notes after the results.", "structure": {"cell": {"a": 3.895, "b": 16.184, "c": 4.995}, "sites": [["Rb", "2a", 0, 0, 0], ["Mn", "4d", 0, 0.2526, 0.4443], ["Ti", "4d", 0, 0.3867, 0.0107], ["O", "2b", 0, 0.5, 0.9425], ["O", "4d", 0, 0.1285, 0.4383], ["O", "4d", 0, 0.2669, 0.8892], ["O", "4d", 0, 0.3733, 0.3595]], "relaxed_in": "r²SCAN+U (U = 1.7 eV on Mn and 1.4 eV on Ti)", "starting_structure": "a calculated one from the Alexandria database"}, "values": {"filled_shells": {"Rb 4p": {"electrons_per_atom": 6.0, "centre_eV": -10.72, "lower_mark_eV": -10.9, "upper_mark_eV": -10.4}, "Mn 3d": {"electrons_per_atom": 5.0, "centre_eV": -4.33, "lower_mark_eV": -6.6, "upper_mark_eV": -1.9}, "Ti 3d": {"electrons_per_atom": 2.0, "centre_eV": -5.05, "lower_mark_eV": -6.5, "upper_mark_eV": -3.4}, "O 2p": {"electrons_per_atom": 5.0, "centre_eV": -4.54, "lower_mark_eV": -6.5, "upper_mark_eV": -2.7}}, "states_at_the_fermi_level_per_eV_per_atom": 0.088, "mean_states_per_eV_per_atom_in_ranges_from_the_fermi_level": {"−1.5 to 0 eV": 0.056, "−0.3 to 0 eV": 0.08, "0 to 0.3 eV": 0.11, "0 to 1.5 eV": 0.1}, "shares_at_the_fermi_level_percent": {"Mn 3d": 48, "O 2p": 39, "Ti 3d": 7, "the rest": 5}, "states_at_the_fermi_level_per_eV_per_atom_of_its_element": {"Mn 3d": 0.26, "Ti 3d": 0.038, "O 2p": 0.059}}, "ground_state": {"method": "r²SCAN+U", "program": "our DFT code", "energy_above_hull_meV_per_atom": 69, "magnetic_order": "antiferromagnetic", "kind_of_order_is_decided_in_this_method": false}, "notes_on_the_results": {"notes": ["Within 1.5 eV of the Fermi level the density of states, per eV and atom and averaged over about 0.1 eV, is highest (0.23) at +1.35 eV. Unaveraged, it is under 0.002, as in a gap or a very light band, from about −1.81 to −0.96 eV.", "The remaining notes are on the crystal's structure and ground state.", "In its magnetic order, a distortion shifts atoms by up to 0.02 Å, which is averaged out in the structure that is given.", "The electrons with a U may settle in several states, and this is the lowest that a search found in this cell.", "The ground state's Fermi level lies about 0.9 eV above a gap of about 0.9 eV, with 2 electrons between them for every 24 atoms, and about 0.5 eV below a gap of about 0.6 eV, with 2 holes between them for every 24 atoms.", "The crystal comes out as a metal with its U, which suits insulators: a U favours moments, and an order of charges or orbitals that would open a gap can be missed."]}, "run_times": {"this_property": ["Our DFT code, r²SCAN+U single point with density of states (24 atoms, 324 k-points, 2,023-point k-mesh for the density of states, spin-polarised): 21 min on 16 vCPUs (Intel Xeon)."]}}